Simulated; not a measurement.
{"formula": "SrCu2F8", "space_group": "C2/m", "property": "spin–orbit splittings at the band edges", "method": {"name": "r²SCAN with spin–orbit coupling", "program": "dft", "known_error": "In our tests on 11 semiconductors with no atom heavier than tellurium, r²SCAN's split-off energies were typically 5% under the measured ones (in Carrier and Wei, arXiv:cond-mat/0403409), while its gaps are usually too narrow, and its spin splittings have had only one test against measurement (Sakano et al., arXiv:1205.3005)."}, "notes": ["The bands, and so the gap, were made self-consistent with spin–orbit coupling, with no atom moved.", "The crystal has an inversion, which with time reversal keeps every level twofold, so no band's spins are split.", "Coordinates of k are in the reciprocal axes of the conventional cell.", "The remaining notes are on the crystal's structure and ground state.", "In our tests on oxides and fluorides of Cu or Ag that is beyond divalent, the gap in r²SCAN+rVV10 was typically 45 to 65% narrower than HSE06's, which may itself be too wide."], "caution": "The crystal's structure or ground state is in some doubt; see the notes after the results.", "values": {"r²SCAN_gap_without_the_coupling_eV": 1.17, "r²SCAN_gap_with_the_coupling_eV": 1.16, "valence_top_at": "zone-boundary point k = (0, 0, 0.5)", "conduction_bottom_at": "zone-boundary point k = (1, 0, 0)", "valence_spin_splitting_meV": 0, "valence_spin_splitting_coefficient_α_eV_Å": 0, "conduction_spin_splitting_meV": 0, "conduction_spin_splitting_coefficient_α_eV_Å": 0}, "structure": {"cell": {"a": 8.623, "b": 7.346, "c": 4.858, "beta": 101.37}, "sites": [["Sr", "2a", 0, 0, 0], ["Cu", "4i", 0.3801, 0, 0.72], ["F", "4i", 0.1725, 0, 0.6654], ["F", "4i", 0.4109, 0, 0.2279], ["F", "8j", 0.12, 0.262, 0.2672]], "relaxed_in": "r²SCAN+rVV10", "starting_structure": "a calculated one from the Alexandria database"}, "ground_state": {"method": "r²SCAN+rVV10", "program": "dft", "energy_above_hull_meV_per_atom": 108, "magnetic_order": "none"}, "notes_on_the_results": {"notes": ["Without the coupling, neither edge is a threefold level that lies clear of the other bands, so no split-off energy is given.", "The remaining notes are on the crystal's structure and ground state.", "Another structure of this formula, one from Alexandria in space group C2, lies 41 meV per atom below the crystal."]}, "run_times": {"this_property": ["r²SCAN single point, 2 runs (11 atoms): 7 s (60 k-points) and 16 s (256 k-points) on 4 vCPUs (AMD EPYC).", "r²SCAN single point with band energies (11 atoms, 60 k-points, bands at 128 k-points): 8 s on 16 vCPUs (AMD EPYC).", "r²SCAN single point with band energies (11 atoms, 60 k-points, bands at 66 k-points): 14 s on 4 vCPUs (AMD EPYC).", "r²SCAN+SOC single point with band energies (11 atoms, 60 k-points, with a search for the band edges over many further k-points): 14 s on 16 vCPUs (AMD EPYC).", "Together these used 8.3 vCPU-minutes."]}}